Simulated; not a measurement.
{"formula": "SrY2O4", "space_group": "Cmcm", "property": "lattice thermal conductivity", "of": {"temperature_K": 600}, "method": {"name": "the phonons' Boltzmann equation with three-phonon, four-phonon and isotope scattering, and wave-like tunnelling between branches, on forces from r²SCAN", "program": "The DFT code, phono3py 4.13 and FourPhonon 1.3, with our own scripts for the force constants", "known_error": "In our test of r²SCAN near 300 K on 7 crystals with such strongly damped phonons, it was typically a factor of 1.4 from the measured value, and mostly too low."}, "notes": ["The crystal is taken as perfectly ordered, and any mixing of its elements on one kind of site, as in a solid solution, would usually lower the conductivity, and greatly if their masses differ widely.", "The conductivity is a mean over directions, for the perfect lattice as it is at 0 K, whether or not that survives to this temperature.", "The force constants were fitted to the forces in 100 randomly displaced supercells, with Born charges found by perturbation theory with r²SCAN.", "The strongest bonds set the cubic forces' share, which says little of a loosely held atom.", "The carriers' medians are weighted by the heat that each mode carries, and that of the free path needn't be the product of the other two. These medians follow whichever modes still carry the heat, so more scattering can raise them.", "Branches are counted from the lowest at each wavevector.", "The phonons' mesh has 650 wavevectors, and a listed mode's share of the heat is that of all its equivalent wavevectors together. The modes nearest Γ also stand for the longer waves that the mesh misses, so their shares, and those of the lowest frequencies, depend on the mesh. The four-phonon rates are sampled at random, so the lifetime and share of a mode that is scattered mostly that way can be far off.", "Tunnelling between branches is in the conductivity, and is left out of the shares of the heat and of the medians.", "The grains' walls are taken to scatter every phonon. The values by axis within one grain have the bulk crystal's tunnelling.", "An element's sites are numbered in the order in which the structure lists them.", "Wavevectors q are in the reciprocal axes of the conventional cell.", "The remaining notes are on the crystal's structure and ground state.", "The gap in r²SCAN is typically 20 to 30% too narrow, by our tests."], "caution": "Some of these results are doubtful; see the notes after them.", "values": {"conductivity_W_per_m_K": 4.0, "conductivity_by_axis_W_per_m_K": {"a": 5.4, "b": 3.6, "c": 3.0}, "isotopically_pure_conductivity_W_per_m_K": 4.0, "conductivity_in_100_nm_grains_W_per_m_K": 3.3, "conductivity_by_axis_within_one_100_nm_grain_W_per_m_K": {"a": 4.8, "b": 2.8, "c": 2.3}, "frequency_below_which_heat_is_carried_in_100_nm_grains_cm-1": {"50%": 101, "90%": 235}, "percent_of_heat_by_the_lowest_three_branches_in_100_nm_grains": 39, "lattice_thermal_diffusivity_mm2_per_s": 1.5, "isochoric_heat_capacity_MJ_per_m3_K": 2.66, "heat_carriers": {"median_free_path_nm": 11, "median_speed_km_per_s": 3.2, "median_lifetime_ps": 3.0, "percent_of_heat_capacity_that_carries_half_the_heat": 1.5}, "frequency_below_which_heat_is_carried_cm-1": {"50%": 80, "90%": 211}, "percent_of_heat_by_frequency_cm-1": {"0 to 50": 25, "50 to 100": 33, "100 to 150": 20, "150 to 200": 11, "200 to 250": 4, "250 to 300": 1, "300 to 350": 2, "over 350": 3}, "percent_of_heat_by_branch": {"1": 11, "2": 21, "3": 15, "4": 9, "5": 6, "6": 2, "7 to 42": 36}, "modes_that_carry_the_most_heat": [{"branch": 3, "at": "q = (0, 1/5, 0)", "equivalent_wavevectors": 2, "frequency_cm-1": 39, "speed_km_per_s": 6.5, "lifetime_ps": 26, "percent_of_heat": 3.2}, {"branch": 3, "at": "q = (0, 0, 1/5)", "equivalent_wavevectors": 2, "frequency_cm-1": 37, "speed_km_per_s": 6.0, "lifetime_ps": 26, "percent_of_heat": 2.7}, {"branch": 4, "at": "q = (0, 1/5, 1/5)", "equivalent_wavevectors": 4, "frequency_cm-1": 56, "speed_km_per_s": 6.4, "lifetime_ps": 12, "percent_of_heat": 2.6}, {"branch": 2, "at": "q = (1/13, 1/5, 1/5)", "equivalent_wavevectors": 8, "frequency_cm-1": 48, "speed_km_per_s": 4.0, "lifetime_ps": 16, "percent_of_heat": 2.6}, {"branch": 2, "at": "q = (0, 1/5, 1/5)", "equivalent_wavevectors": 4, "frequency_cm-1": 27, "speed_km_per_s": 3.0, "lifetime_ps": 42, "percent_of_heat": 2.0}, {"branch": 2, "at": "q = (1/13, 0, 1/5)", "equivalent_wavevectors": 4, "frequency_cm-1": 37, "speed_km_per_s": 4.1, "lifetime_ps": 19, "percent_of_heat": 1.9}, {"branch": 2, "at": "q = (1/13, 1/5, 0)", "equivalent_wavevectors": 4, "frequency_cm-1": 39, "speed_km_per_s": 4.0, "lifetime_ps": 20, "percent_of_heat": 1.9}, {"branch": 3, "at": "q = (1/13, 0, 1/5)", "equivalent_wavevectors": 4, "frequency_cm-1": 59, "speed_km_per_s": 6.3, "lifetime_ps": 7.3, "percent_of_heat": 1.7}], "heat_capacity_weighted_anharmonic_linewidth_percent_of_frequency": 4.2, "cubic_forces_at_classical_thermal_displacements_percent_of_harmonic": 21, "four_phonon_percent_of_heat_carrying_phonons_scattering": 16, "tunnelling_percent_of_conductivity": 13}, "structure": {"cell": {"a": 3.363, "b": 11.15, "c": 11.096}, "sites": [["Sr", "4c", 0, 0.1128, 0.25], ["Y", "8f", 0, 0.3669, 0.0727], ["O", "4a", 0, 0, 0], ["O", "4c", 0, 0.4545, 0.25], ["O", "8f", 0, 0.2645, 0.6087]], "relaxed_in": "r²SCAN", "starting_structure": "a calculated one from the Alexandria database"}, "ground_state": {"method": "r²SCAN", "program": "dft", "energy_above_hull_meV_per_atom": 32, "magnetic_order": "none"}, "notes_on_the_results": {"notes": ["The conductivity would be 19% higher without four-phonon scattering, and 1% lower in the relaxation-time approximation.", "Our own correction for the longest sound waves, which phono3py's mesh samples poorly, gives 9% of the conductivity.", "Tunnelling isn't calculated again for the mean values without four-phonon scattering, with one isotope of each element and in grains, but is held at 0.51 W/(m K).", "By the fitted force constants, the lowest optical mode at Γ is 53 cm⁻¹, moving the atoms mostly along a, with 85% of its kinetic energy on Y and 15% on O (11% on O3); and the lowest mode of the waves that double the cell, at q = (0, 0, 1/2), is 36 cm⁻¹, moving the atoms mostly along a, with 64% of its kinetic energy on Y, 19% on Sr and 18% on O (10% on O3). Under 40 cm⁻¹ the fit can be off by tens of cm⁻¹, and can hide a weak instability.", "At 600 K its phonons are strongly damped. Heat then also shifts their frequencies, which is left out, and can change the value by a third or more.", "A separate calculation of its harmonic spectrum, by frozen waves, found no imaginary mode at its own wavevectors.", "The remaining notes are on the crystal's structure and ground state.", "The crystal lies 32 meV per atom above another structure of this formula, a measured one (COD 2002282) in space group Pnma."]}, "run_times": {"this_property": ["Drawing of randomly displaced supercells: 2 s on 4 vCPUs (AMD EPYC).", "r²SCAN single point, 28 runs: from 19 s (70 atoms, 2 k-points) to 34 s (70 atoms, 3 k-points) on 4 vCPUs (AMD EPYC), summing to 12 min.", "r²SCAN single point, 76 runs: from 8 s (56 atoms, 6 k-points) to 22 s (70 atoms, 12 k-points) on 16 vCPUs (AMD EPYC), summing to 16 min.", "r²SCAN DFPT permittivity and Born charges with their ground state (14 atoms, 48 k-points, further k-points of its own for the field's response): 13 s on 16 vCPUs (AMD EPYC).", "phono3py and FourPhonon, phonon Boltzmann transport with three-phonon scattering and randomly sampled four-phonon processes, after a fit of force constants to given forces (14 atoms, 650 three-phonon q-points): 4.5 min on 16 vCPUs (AMD EPYC).", "Together these used 6.2 vCPU-hours."]}}